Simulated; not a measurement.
{"formula": "LaYb4O(BO3)3", "space_group": "Cm", "property": "relaxed structure and formation energy", "method": {"name": "r²SCAN", "program": "our DFT code", "known_error": "On oxides and halides in our tests, it missed measured formation enthalpies by 0.07 eV per atom and volumes by 1% on average. Its competing phases and elements may have used any of our builds. Put on one zero, their energies agreed within 0.13 meV per atom in nine of ten, but about one magnetic run in fifty ended in another state."}, "notes": ["A learned potential took the relaxation's first steps, and DFT finished it. No distortion of lower symmetry was looked for, except any that an order of spins or orbitals brings, so the crystal may be unstable against one.", "The hull is built from a list of measured and predicted phases of these elements, in the same method. Most of those were relaxed by a learned potential and then loosely by DFT, which in a few left the potential's cell as it was.", "A label such as Yb1 counts that element's sites, in the structure's order.", "Our list of phases has no other structure of this formula, so none was compared.", "r²SCAN binds trivalent Yb too weakly, by about 0.6 eV for each Yb atom beyond its usual error, and divalent YbCl₂ by 0.4, in our tests against measurement."], "caution": "Some of these results are doubtful; see the notes after them.", "values": {"formation_energy_eV_per_atom": -3.134, "energy_above_hull_meV_per_atom": 54, "cohesive_energy_eV_per_atom": 6.41, "band_gap_eV": 0.07, "gap_is_direct": true, "least_direct_gap_eV": 0.07, "density_g_per_cm3": 7.24, "volume_Å3_per_atom": 13.04, "magnetic_order": "none", "formation_energy_with_spin_orbit_eV_per_atom": -3.119, "band_gap_with_spin_orbit_eV": 0.0, "states_at_fermi_level_with_spin_orbit_per_eV_per_atom": null, "dimensions_of_bonding": 3, "is_polar": true, "nearest_neighbours_Å": {"B–O": 1.38, "Yb–O": 2.27, "La–O": 2.34}, "neighbours": {"La": "6 O at 2.34 to 2.56 Å [LaO₆ octahedron, angles 75 to 104°; 2 more O at 3.16 Å]", "Yb1": "6 O at 2.27 to 2.42 Å [YbO₆ octahedron, angles 79 to 101°]", "Yb2": "8 O at 2.34 to 2.98 Å", "B1 and B2": "3 O at 1.38 to 1.39 Å", "O1": "1 B at 1.38 Å, 2 La at 2.47 and 2.56 Å and 2 Yb at 2.93 Å", "O2": "2 Yb at 2.27 Å and 2 La at 2.34 and 2.35 Å", "O3": "1 B at 1.39 Å, 2 Yb at 2.35 Å and 1 La at 2.53 Å", "O4 and O6": "1 B at 1.38 Å and 3 Yb at 2.34 to 2.52 Å", "O5": "1 B at 1.38 Å and 4 Yb (3 at 2.36 to 2.62 and 1 at 2.98 Å)"}, "shortest_distances_of_other_pairs_Å": {"Yb–B": 2.77, "Yb–Yb": 3.6, "La–La": 3.66, "La–Yb": 3.81}, "lowest_mixture_of_other_formulas": [{"formula": "Yb5O(BO3)3", "space_group": "Cm", "share_of_atoms": 0.558, "formation_energy_eV_per_atom": -3.158, "structure_is_by_analogy": true}, {"formula": "LaBO3", "space_group": "Pnma", "share_of_atoms": 0.26, "formation_energy_eV_per_atom": -3.343, "structure_is_from": "the Materials Project"}, {"formula": "Yb3O4", "space_group": "Pnma", "share_of_atoms": 0.157, "formation_energy_eV_per_atom": -3.452, "structure_is_from": "the Materials Project"}, {"formula": "LaB6", "space_group": "Pm-3m", "share_of_atoms": 0.025, "formation_energy_eV_per_atom": -0.628, "structure_is_from": "the Materials Project"}], "energy_above_that_mixture_meV_per_atom": 54}, "structure": {"cell": {"a": 8.161, "b": 16.042, "c": 3.66, "beta": 101.53}, "sites": [["La", "2a", -0.0027, 0, -0.0072], ["Yb", "4b", 0.1447, 0.3864, 0.3251], ["Yb", "4b", 0.2689, 0.1802, 0.6593], ["B", "2a", 0.3859, 0, 0.7005], ["B", "4b", 0.4531, 0.3035, 0.085], ["O", "2a", 0.2134, 0, 0.6065], ["O", "2a", 0.8141, 0, 0.4085], ["O", "4b", 0.0956, 0.1494, 0.0831], ["O", "4b", 0.2996, 0.3293, 0.8832], ["O", "4b", 0.4634, 0.2295, 0.2786], ["O", "4b", 0.471, 0.075, 0.7488]], "relaxed_in": "r²SCAN", "before_relaxation": {"source": "a guess, made by putting other elements into another crystal's structure, and relaxing or resizing it with learned potentials", "space_group": "Cm", "cell": {"a": 8.15, "b": 16.069, "c": 3.638, "beta": 101.44}, "sites": [["La", "2a", 0, 0, 0], ["Yb", "4b", 0.1453, 0.3863, 0.3257], ["Yb", "4b", 0.2689, 0.1794, 0.6583], ["B", "2a", 0.3867, 0, 0.7029], ["B", "4b", 0.452, 0.3027, 0.0809], ["O", "2a", 0.2135, 0, 0.6094], ["O", "2a", 0.8166, 0, 0.4148], ["O", "4b", 0.0936, 0.1488, 0.0825], ["O", "4b", 0.2979, 0.3283, 0.8792], ["O", "4b", 0.4629, 0.2282, 0.2719], ["O", "4b", 0.4716, 0.075, 0.7501]]}}, "notes_on_the_results": {"notes": ["The values with spin–orbit coupling rest on a further run, with no atom moved. All the others leave it out. In our tests on six compounds, our DFT code and VASP differed by 0.01 eV per atom on average in the coupling's effect on the formation energy. The states vary steeply with energy near the Fermi level, so their average can be far from the density at that level itself.", "With a gap as narrow as this crystal's, r²SCAN can put the wrong valley lowest, as it does in Ge.", "Through its 6 O, La shares edges with 2 La and 4 Yb, and corners with 4 Yb and 4 B. Through its 6 O, Yb1 shares edges with 5 Yb, and corners with 2 La, 2 Yb (Yb–O–Yb 107 to 123°) and 5 B. Through its 8 O, Yb2 shares edges with 2 La, 5 Yb and 3 B, and corners with 6 Yb and 2 B. Through its 3 O, B1 shares edges with 2 Yb, and corners with 2 La and 4 Yb. Through its 3 O, B2 shares edges with 2 Yb, and corners with 1 La and 5 Yb.", "The formation energy is relative to double hcp La, fcc Yb, α-rhombohedral B and O₂ molecules.", "The relaxed crystal is itself among the listed phases, one built by analogy with a form of Ca₄LaB₃O₁₀.", "No lower state came from starting with parallel spins.", "The band gap is direct, at Γ. The valence bands are as high at a point near k = (0.48, 0, −0.06), to within 0.01 eV. r²SCAN puts ytterbium's filled 4f states too high, so the real gap may be much wider than r²SCAN's. Here k is in the reciprocal axes of the conventional cell.", "With spin–orbit coupling any gap is at most 0.01 eV."]}, "run_times": {"relaxation_and_ground_state": ["The learned potential PET-MAD, first guess at the structure, which DFT may not use (18 atoms): 17 s on 4 vCPUs (AMD EPYC).", "Our DFT code, r²SCAN single point, 3 runs (18 atoms): from 35 s (81 k-points, light settings) to 61 s (40 k-points, spin-polarised) on 4 vCPUs (Intel Xeon), summing to 2.3 min.", "Our DFT code, r²SCAN single point, 3 runs (18 atoms): from 10 s (81 k-points, spin-polarised, light settings) to 22 s (400 k-points) on 16 vCPUs (AMD EPYC), summing to 44 s.", "Our DFT code, r²SCAN relaxation (18 atoms, 160 k-points, 7 steps): 18 s on 16 vCPUs (AMD EPYC).", "Our DFT code, r²SCAN single point with band energies, 2 runs (18 atoms, 192 k-points): 14 s (bands at 16 k-points) and 26 s (bands at 275 k-points) on 16 vCPUs (AMD EPYC).", "Our DFT code, r²SCAN+SOC single point with band energies (18 atoms, 108 k-points, bands at 14 k-points): 32 s on 16 vCPUs (AMD EPYC).", "Our DFT code, r²SCAN+SOC single point with density of states (18 atoms, 81 k-points, 648-point k-mesh for the density of states): 4.2 min on 16 vCPUs (AMD EPYC).", "Together these used 1.9 vCPU-hours."]}}